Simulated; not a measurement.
{"formula": "Ca3Mg7Au4", "space_group": "C2/m", "property": "Bader charges", "method": {"name": "r²SCAN, with Bader's analysis of the density", "program": "our DFT code", "known_error": "In our tests on over 100 crystals, our DFT code's and VASP's mean charges of an element differed by 0.01 e in the median, and by about 0.3 e at most, in perchlorates, where our DFT code's match a calculation with all the electrons."}, "notes": ["Sites are numbered by element in the order of the structure's list, and are given only where an element's atoms differ by 0.05 e or more.", "A Bader charge is not an oxidation state: in a salt it's usually smaller, and in an alloy it also counts how the atoms share the space.", "Our own script averages the atoms' charges, and gives any maximum of the density on a bond between two like atoms of a non-metal or metalloid to those atoms.", "Electrons between the atoms, as in an electride, count as an atom's unless the density has a maximum there.", "The values leave out spin–orbit coupling."], "structure": {"cell": {"a": 16.696, "b": 4.399, "c": 10.497, "beta": 123.99}, "sites": [["Ca", "2a", 0, 0, 0], ["Ca", "4i", 0.3079, 0, 0.2943], ["Mg", "2c", 0, 0, 0.5], ["Mg", "4i", 0.1677, 0, 0.4286], ["Mg", "4i", 0.3176, 0, 0.9806], ["Mg", "4i", 0.4893, 0, 0.7088], ["Au", "4i", 0.1124, 0, 0.8234], ["Au", "4i", 0.335, 0, 0.7334]], "relaxed_in": "r²SCAN", "starting_structure": "a calculated one from the Alexandria database"}, "values": {"mean_charges_e": {"Ca": 1.38, "Mg": 1.2, "Au": -3.13}, "charges_of_unlike_sites_e": {"Ca1": 1.44, "Ca2": 1.35, "Mg1": 0.79, "Mg2": 1.16, "Mg3": 1.43, "Mg4": 1.21, "Au1": -3.24, "Au2": -3.03}, "mean_basin_volumes_Å3": {"Ca": 15.3, "Mg": 10.8, "Au": 49.5}}, "ground_state": {"method": "r²SCAN", "program": "our DFT code", "energy_above_hull_meV_per_atom": 23, "magnetic_order": "none"}, "run_times": {"this_property": ["Our DFT code, r²SCAN single point with Bader charges (14 atoms, 288 k-points): 19 s on 16 vCPUs (AMD EPYC)."]}}